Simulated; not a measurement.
{"material": "amorphous Zr₉₀Ge₅Hf₅ oxide", "nominal_atomic_percent": {"Ge": 1.67, "Hf": 1.67, "O": 66.67, "Zr": 30.0}, "how_its_cells_were_made": "The learned potential PET-MAD-S 1.6 cooled 6 melts of about 100 atoms (starting temperature 3700 to 4100 K) at 81 to 250 K/ps, with its pressure corrected to DFT's, to 45% of their starting temperature, and then to 300 K in a few ps. VASP, in r²SCAN+rVV10 without spin, then relaxed each glass's atoms and volume at 0 K. Springs kept the hot anions from pairing. So fast a quench leaves more disorder than a real glass has, and the composition may really crystallise or unmix.", "cell": "Number 4 of 6. One cell's values scatter about the glass's.", "atoms_in_the_cell": {"Ge": 2, "Hf": 2, "O": 68, "Zr": 30}, "structure": {"method": "A learned potential's quench, last relaxed in r²SCAN+rVV10 by our DFT code.", "cubic_cell_side_angstrom": 10.849, "positions_angstrom": {"Ge": [[5.67, 6.52, 9.57], [5.61, 2.72, 5.07]], "Hf": [[4.88, 7.26, 2.34], [0.5, 7.28, 5.72]], "O": [[10.3, 10.38, 10.43], [3.83, 5.05, 2.11], [4.57, 3.27, 3.72], [6.97, 6.27, 6.15], [10.59, 2.15, 10.56], [9.93, 8.86, 5.9], [9.8, 4.89, 2.04], [5.04, 6.04, 0.29], [1.77, 7.63, 7.29], [6.87, 10.57, 2.8], [4.18, 5.11, 5.86], [5.02, 5.36, 8.36], [9.6, 6.41, 6.51], [3.69, 10.51, 5.07], [7.22, 3.34, 3.94], [9.11, 0.62, 4.97], [1.16, 9.97, 2.4], [6.07, 7.98, 4.11], [4.05, 2.19, 5.88], [2.49, 3.81, 7.88], [9.92, 3.31, 5.08], [0.04, 2.48, 7.92], [1.32, 2.28, 2.0], [3.2, 7.82, 1.18], [0.57, 5.68, 8.44], [9.95, 7.89, 9.2], [1.82, 0.29, 0.26], [4.18, 10.72, 7.78], [6.07, 5.65, 3.09], [8.48, 4.31, 7.57], [2.92, 6.53, 9.34], [4.3, 8.14, 6.79], [6.25, 1.13, 4.7], [9.9, 0.12, 7.83], [5.25, 2.35, 8.75], [1.34, 5.18, 2.84], [7.31, 5.82, 9.37], [4.43, 0.32, 0.17], [7.08, 2.06, 1.48], [3.42, 0.91, 2.5], [1.41, 9.17, 5.31], [9.27, 7.55, 1.45], [7.41, 4.65, 1.1], [1.69, 9.61, 8.8], [9.47, 10.68, 2.42], [3.72, 6.88, 4.01], [6.73, 7.73, 1.57], [9.6, 2.31, 2.25], [8.65, 6.08, 4.19], [4.54, 9.28, 2.64], [1.04, 6.8, 0.3], [1.87, 3.21, 4.47], [9.79, 4.63, 10.03], [8.63, 8.78, 3.77], [0.72, 0.85, 4.48], [5.52, 8.21, 9.38], [2.28, 1.92, 9.44], [6.91, 0.08, 8.72], [6.5, 3.51, 6.36], [7.66, 10.39, 0.1], [0.25, 7.64, 3.73], [4.79, 2.9, 0.54], [7.83, 8.5, 7.86], [1.7, 5.67, 5.6], [6.59, 9.48, 5.94], [1.72, 0.74, 6.98], [2.1, 4.01, 0.01], [7.56, 2.78, 9.86]], "Zr": [[0.76, 3.74, 9.27], [2.72, 1.32, 4.31], [5.52, 10.05, 4.26], [8.04, 9.27, 1.73], [0.2, 3.49, 3.25], [7.98, 1.34, 3.38], [2.85, 5.64, 7.42], [5.77, 3.84, 2.05], [3.04, 9.88, 1.47], [5.16, 6.85, 5.52], [2.64, 9.57, 6.81], [8.26, 4.6, 5.55], [8.73, 9.87, 9.06], [3.56, 1.85, 7.81], [6.62, 3.9, 8.41], [1.11, 7.7, 9.27], [6.2, 1.17, 10.53], [2.95, 2.07, 0.61], [8.13, 8.01, 5.59], [0.07, 0.69, 1.3], [5.85, 9.47, 7.84], [9.25, 6.04, 8.54], [3.04, 4.9, 4.09], [7.92, 6.16, 2.33], [0.7, 0.57, 9.1], [8.88, 3.34, 0.48], [10.53, 1.47, 6.18], [10.54, 9.75, 4.08], [2.93, 5.81, 0.4], [0.11, 6.62, 2.04]]}}, "density": {"method": "The volume that VASP's r²SCAN+rVV10 gave after the learned potential's quench.", "known_error": "It was 4% from the measured density (root mean square) in 45 oxide glasses and dense films.", "g_per_cm3": 5.63}, "thermal_conductivity": {"method": "Calculated by the harmonic theory of Allen and Feldman, in r²SCAN+rVV10 without spin, by our plane-wave PAW DFT code. That relaxed the cell's atoms again at its volume, to 0.003 eV/Å, and found its force constants by perturbation theory, at 500 eV and Γ. They were interpolated to 4×4×4 wavevectors, with the long-ranged forces of the Born charges. A mode's diffusivity sums its couplings to the others by the heat flux, and we gave that sum's delta function a Gaussian's standard deviation of 1.1 meV, which is four spacings of the lower half of the modes. The modes have Bose–Einstein statistics, and the structure is frozen at every temperature. Anharmonicity, the long free paths of sound waves, any electrons' heat and a film's interfaces are left out.", "known_error": "It usually reads low, and it failed its check on films. For about 55 bulk oxide glasses at room temperature, it gave a median 0.8 of the measured value, and 0.65 to 1.1 for eight in ten. About a quarter of those were measured as diffusivities, which we multiplied by our own heat capacities. For 19 oxide and nitride films the median was 0.8 too, but that range was 0.5 to 1.6, and it predicted the changes between one laboratory's films no better than assuming none. In–Zn and In–Ga–Zn oxides read 0.45 to 0.75, and no oxide of Hf or Zr could be checked. Other temperatures are nearly unchecked, and the cold values can be much lower still, as Si₃N₄'s was at 100 K.", "at_300_k_w_per_m_k": 1.01, "along_x_y_and_z_at_300_k_w_per_m_k": [1.09, 0.971, 0.98], "by_temperature_w_per_m_k": {"100 K": 0.478, "150 K": 0.688, "200 K": 0.838, "250 K": 0.941, "300 K": 1.01, "400 K": 1.1, "500 K": 1.15, "600 K": 1.18}}, "dielectric_response": {"method": "Perturbation theory in r²SCAN+rVV10 by our DFT code, on a shifted 2×2×2 mesh, with the ions' part from the harmonic modes at Γ. One soft mode can dominate that part in a cell.", "known_error": "These weren't themselves checked against measurements. In 356 oxide cells both constants were a median 2% above those of a method in VASP, whose static constant erred by about 25% against measured oxides. That one was 1.6 to 1.8 times too high for five of nine films with much La or Zr, and only 0.4 to 0.6 of the four highest measured constants, those of Nb₂O₅, SrTa₂O₆, LaLuO₃ and a bismuth borate.", "electronic_dielectric_constant": 4.59, "static_dielectric_constant": 21.3, "mean_born_charges_e": {"Ge": 3.82, "Hf": 4.86, "O": -2.54, "Zr": 5.17}}, "notes_on_the_results": {"remarks": ["1 of the 6 melts showed Bragg peaks at first, and ended amorphous only when cooled again, faster."]}, "run_times": ["r²SCAN+rVV10 relaxation, perturbation theory with a field and Allen–Feldman sums in our DFT code (102 atoms): 828 s on 16 vCPUs (AMD EPYC)."]}